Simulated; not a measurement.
{"material": "amorphous C₆₃Si₁₈N₁₄H₅ at 2.781 g/cm³", "family": "covalent amorphous films", "design": {"base": "C", "second": "H", "second_percent": 5, "third": "Si", "third_percent": 18, "fourth": "N", "fourth_percent": 14, "packing": 91}, "nominal_atomic_percent": {"C": 63.0, "H": 5.0, "N": 14.0, "Si": 18.0}, "method": "One cell of this glass, which learned potentials quenched from the melt and DFT then relaxed. One cell's values scatter about the glass's. Springs hindered gas molecules from forming while it was hot, and where there is Si they also hinder any O from bonding to C or H. The density is an input. So fast a quench leaves far more dangling bonds than a real film has, and the composition may really crystallise or unmix. VASP then calculated the cells in r²SCAN+rVV10 at one k-point, without spin. A cell counts as relaxed if no force is over 0.15 eV/Å. A learned potential proposes how the ions follow a strain or a field, and directions in which it slides are pinned. That can leave one cell's modulus a fifth too high. The moduli are Voigt's averages, an upper bound. Neighbours are counted within 0.4 Å of the sum of their covalent radii but not across four-membered rings, and their means are over the atoms other than hydrogen. The mean bond length averages each kind of bond's median, and leaves out bonds to hydrogen. The formation energy is from the elements' crystals and molecules, whose runs had their own cutoff and k-meshes, with no correction. The electrons' responses are plain r²SCAN's. The spectrum is of independent electrons on a finer mesh, with the empty bands raised by HSE06's shift. The index is at 633 nm, from ε∞ in a finite field, with that spectrum's dispersion. A defect's absorption can pull a cell's index below √ε∞.", "check_against_measurements": {"summary": "Against measurements on deposited films, at their measured densities, this method's mean error, and its root-mean-square error in a change, were: Young's modulus 15% high and 31% (9 cases, and 4 with no value); index 31% high and 76% (10 cases, and 7 with no value); dielectric constant κ 4% low and 23% (13 cases, and 1 with no value). Over amorphous materials of all sorts, they were 1% high and 2% for 50 bond lengths, and 1% high and 13% for 53 coordination numbers. The index did no better than predicting no change. No formation energy or thermal conductivity was compared.", "properties": {"Young's modulus": {"bar": "missed, with an error in a change of 31%, against a bar of 22% and 143% for predicting no change", "least_change_taken_as_resolved": "37%"}, "dielectric constant κ": {"bar": "missed, with an error in a change of 23%, against a bar of 15% and 40% for predicting no change", "least_change_taken_as_resolved": "27%"}, "mean bond length": {"bar": "missed, with an error in a change of 2.7% among films, against a bar of 2% and 22% for predicting no change", "least_change_taken_as_resolved": "4%"}, "mean coordination number": {"bar": "missed, with an error in a change of 13% (15% among films), against a bar of 10% and 69% for predicting no change", "least_change_taken_as_resolved": "17%"}}, "failed": {"refractive index": "an error in a change of 76%, against a bar of 3.5% and 18% for predicting no change"}}, "caution": "Some of these results are doubtful; see the notes after them.", "atoms_in_the_cell": {"C": 66, "H": 6, "N": 14, "Si": 19}, "density_g_per_cm3": 2.781, "youngs_modulus_gpa": 286.873, "mean_coordination": 3.394, "mean_bond_length_angstrom": 1.613, "formation_energy_ev_per_atom": 0.178, "pressure_gpa": 8.143, "bulk_modulus_gpa": 208.468, "shear_modulus_gpa": 112.885, "hse06_gap_between_levels_at_gamma_ev": 0.557, "failures": ["It gave no response to a field. Its ε∞ was very uneven or far too large, as a level in the gap can make it, and is left out."], "structure_from_the_learned_potential": {"cubic_cell_side_angstrom": 9.7, "positions_angstrom": {"C": [[4.306, 6.325, 7.161], [9.697, 0.749, 2.758], [4.387, 6.58, 5.675], [7.155, 3.558, 1.994], [5.387, 6.391, 1.862], [8.121, 7.431, 3.789], [7.965, 5.11, 8.507], [6.503, 6.988, 6.319], [7.452, 3.464, 6.732], [7.79, 8.762, 4.42], [8.316, 0.239, 6.661], [8.098, 0.005, 8.163], [6.123, 4.765, 0.1], [8.932, 7.103, 7.273], [5.555, 6.751, 7.59], [5.264, 5.388, 5.107], [8.456, 0.18, 2.494], [0.193, 1.661, 3.819], [5.178, 2.746, 6.75], [2.795, 4.322, 1.766], [6.394, 2.821, 6.11], [7.961, 2.963, 0.998], [5.153, 5.086, 1.058], [6.586, 7.108, 1.424], [4.916, 4.358, 4.198], [9.33, 3.247, 0.924], [0.94, 9.129, 0.961], [4.123, 4.15, 1.161], [7.591, 1.807, 0.26], [6.016, 2.883, 2.425], [9.369, 8.96, 0.42], [9.602, 1.907, 8.648], [6.433, 1.201, 0.691], [5.024, 3.168, 8.07], [7.717, 6.117, 1.295], [1.852, 3.088, 1.916], [6.489, 2.437, 4.702], [7.488, 1.495, 4.33], [0.276, 7.984, 7.91], [6.022, 3.892, 8.679], [6.115, 9.473, 0.608], [8.966, 5.616, 7.543], [7.92, 8.873, 5.85], [4.672, 9.064, 6.26], [8.422, 1.243, 8.964], [9.164, 1.244, 6.105], [5.348, 7.823, 5.611], [7.573, 0.228, 3.637], [5.383, 1.916, 1.441], [9.142, 8.788, 8.742], [7.823, 7.628, 6.589], [6.625, 5.757, 5.453], [0.21, 3.06, 9.337], [0.42, 3.499, 2.022], [8.871, 1.633, 4.812], [5.683, 3.172, 3.839], [5.026, 9.635, 7.438], [8.337, 8.872, 1.47], [1.121, 0.071, 2.186], [7.65, 4.919, 2.491], [4.253, 2.761, 0.667], [6.941, 8.425, 1.246], [7.386, 5.438, 0.021], [1.619, 7.865, 8.135], [3.94, 2.642, 8.875], [7.191, 4.055, 7.952]], "H": [[5.607, 8.08, 4.575], [8.721, 6.928, 4.547], [3.394, 2.293, 1.101], [3.007, 3.202, 8.734], [4.329, 2.357, 6.205], [1.856, 2.425, 1.056]], "N": [[0.605, 6.133, 2.14], [3.396, 0.108, 0.045], [1.158, 3.49, 6.894], [2.213, 8.571, 4.817], [3.015, 6.407, 3.454], [2.891, 7.128, 0.819], [5.866, 7.337, 8.688], [2.395, 0.919, 7.062], [1.862, 5.331, 8.961], [1.823, 6.004, 6.11], [2.222, 3.837, 4.413], [9.448, 4.77, 4.744], [3.95, 8.899, 2.596], [2.977, 1.159, 4.244]], "Si": [[6.675, 6.119, 3.538], [2.537, 6.343, 7.691], [3.659, 0.922, 8.265], [3.296, 4.735, 3.467], [2.724, 6.965, 5.012], [2.303, 8.504, 9.684], [3.038, 0.131, 5.672], [4.534, 0.192, 1.338], [0.643, 4.426, 8.241], [9.435, 4.812, 3.027], [1.252, 4.516, 5.572], [8.224, 4.873, 5.924], [2.515, 9.459, 3.349], [3.835, 7.245, 2.214], [8.987, 7.204, 2.097], [1.896, 2.349, 3.687], [6.342, 8.947, 8.551], [0.885, 1.806, 7.106], [1.899, 5.747, 0.963]]}}, "structure_relaxed_by_dft": {"cubic_cell_side_angstrom": 9.7, "positions_angstrom": {"C": [[4.345, 6.327, 7.155], [0.051, 0.751, 2.601], [4.423, 6.604, 5.636], [7.279, 3.389, 2.238], [5.547, 6.408, 1.971], [8.34, 7.47, 3.621], [8.088, 5.088, 8.513], [6.505, 7.055, 6.288], [7.407, 3.504, 6.752], [7.9, 8.779, 4.29], [8.266, 0.341, 6.443], [8.04, 0.118, 7.997], [6.236, 4.823, 0.189], [8.95, 7.155, 7.179], [5.591, 6.788, 7.569], [5.275, 5.417, 5.071], [8.428, 0.267, 2.335], [0.165, 1.977, 3.426], [5.165, 2.701, 6.974], [2.834, 4.273, 1.778], [6.343, 2.746, 6.263], [8.017, 2.833, 1.111], [5.288, 5.077, 1.202], [6.628, 7.228, 1.354], [4.9, 4.368, 4.23], [9.353, 3.063, 1.014], [0.725, 8.622, 1.128], [4.23, 4.144, 1.291], [7.479, 1.86, 0.179], [6.228, 2.527, 2.771], [9.292, 9.047, 0.293], [9.456, 2.022, 8.545], [6.361, 1.234, 0.643], [5.062, 3.158, 8.28], [7.814, 6.578, 0.894], [1.942, 2.993, 1.964], [6.286, 2.33, 4.89], [7.234, 1.617, 3.972], [0.271, 8.041, 7.855], [6.093, 3.932, 8.793], [5.996, 9.525, 0.494], [8.982, 5.67, 7.461], [7.961, 8.903, 5.717], [4.57, 9.055, 6.306], [8.279, 1.369, 8.811], [9.04, 1.388, 5.769], [5.333, 7.873, 5.596], [7.607, 0.236, 3.557], [5.42, 1.815, 1.61], [9.143, 8.961, 8.64], [7.855, 7.673, 6.508], [6.647, 5.824, 5.394], [0.186, 3.068, 9.381], [0.43, 3.176, 2.271], [8.756, 1.834, 4.458], [5.618, 3.118, 4.012], [4.884, 9.671, 7.477], [8.21, 9.159, 1.277], [1.039, 9.581, 2.232], [7.678, 4.57, 2.828], [4.359, 2.715, 0.9], [6.871, 8.584, 1.17], [7.497, 5.536, 0.03], [1.599, 7.844, 8.156], [3.974, 2.621, 9.096], [7.225, 4.089, 7.991]], "H": [[5.596, 8.189, 4.575], [8.998, 7.007, 4.366], [3.49, 2.291, 1.361], [3.06, 3.236, 8.992], [4.293, 2.287, 6.483], [1.934, 2.325, 1.1]], "N": [[0.564, 5.878, 1.958], [3.162, 0.111, 0.154], [1.099, 3.528, 6.906], [2.13, 8.515, 4.865], [2.968, 6.393, 3.441], [3.004, 7.022, 0.807], [5.937, 7.386, 8.666], [2.254, 0.944, 7.098], [1.87, 5.312, 8.93], [1.869, 5.991, 6.117], [2.236, 3.806, 4.459], [9.489, 4.812, 4.718], [3.923, 8.849, 2.638], [2.908, 1.074, 4.301]], "Si": [[6.895, 6.074, 3.499], [2.58, 6.34, 7.687], [3.5, 0.926, 8.363], [3.284, 4.723, 3.504], [2.737, 6.948, 5.022], [2.213, 8.373, 0.087], [2.931, 0.077, 5.756], [4.432, 0.16, 1.362], [0.576, 4.464, 8.258], [9.482, 4.721, 2.983], [1.25, 4.538, 5.583], [8.224, 4.875, 5.881], [2.464, 9.366, 3.399], [3.9, 7.191, 2.244], [9.251, 7.278, 1.901], [1.969, 2.323, 3.721], [6.303, 9.011, 8.44], [0.736, 1.864, 6.979], [1.964, 5.649, 0.923]]}}, "notes_on_the_results": {"known_limit": "A later test found that the cells of amorphous C₆₃Si₁₈N₁₄H₅ at 2.781 g/cm³ (a packing of 91) have partly unmixed. On average, C is 84% of the atoms in a cell's richer half and 37% in the other, where a random mix would give about 71% and 55%. The means over the cells may therefore depend on their size, and needn't be a uniform film's. "}, "run_times": ["melt and quenches on learned NEPs in LAMMPS, and an anneal on PET-MAD-S 1.6, 6 runs (105 to 106 atoms): 5,050 to 8,538 s each on 4 vCPUs (AMD EPYC).", "r²SCAN+rVV10 relaxation in VASP, 5 runs (105 to 106 atoms): 296 to 1,650 s each on 16 vCPUs (AMD EPYC, Intel Xeon).", "r²SCAN response to a field in VASP, 4 runs (105 to 106 atoms): 684 to 1,622 s each on 16 vCPUs (AMD EPYC, Intel Xeon).", "r²SCAN+rVV10 force constants in VASP, 3 runs (105 to 106 atoms): 450 to 606 s each on 16 vCPUs (AMD EPYC, Intel Xeon).", "r²SCAN+rVV10 elastic constants in VASP, 5 runs (105 to 106 atoms): 551 to 756 s each on 16 vCPUs (AMD EPYC, Intel Xeon).", "HSE06 levels in VASP, 4 runs (105 to 106 atoms): 67 to 118 s each on 16 vCPUs (AMD EPYC, Intel Xeon).", "r²SCAN optical spectrum in VASP, 4 runs (105 to 106 atoms): 257 to 342 s each on 16 vCPUs (AMD EPYC).", "r²SCAN+rVV10 force constants in VASP, with no result: 622 s on 16 vCPUs (AMD EPYC)."]}